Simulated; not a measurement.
{"formula": "InSn4As5", "space_group": "R3m", "property": "effective masses", "method": {"name": "r²SCAN+rVV10 without spin–orbit coupling or phonons, as the bare bands' conductivity masses, averaged over each edge's carriers at 300 K", "program": "The DFT code and BoltzTraP2 26.3.1", "known_error": "In our tests against HSE06 with spin–orbit coupling, r²SCAN's mean masses were 8% off for the electrons of 12 semiconductors and 13% off for the holes of nine, which were mostly too light."}, "notes": ["A carrier's mass is the harmonic mean over directions.", "The distance to the next band is the least at one k-point, among the states within 0.1 eV of the edge.", "Spin–orbit coupling on its heavy atoms can change the masses markedly.", "Coordinates of k are in the reciprocal axes of the conventional cell."], "caution": "The crystal's structure or ground state is in some doubt; see the notes after the results.", "values": {"electron_mass_mₑ": 0.13, "electron_masses_by_direction_mₑ": {"in the ab plane": 0.11, "along c": 0.22}, "electron_density_of_states_mass_mₑ": 0.12, "effective_density_of_conduction_states_at_300_K_per_cm3": 1e+18, "conduction_bottom_at": "Γ", "distance_to_the_next_conduction_band_eV": 0.33, "hole_mass_mₑ": 0.39, "hole_masses_by_direction_mₑ": {"in the ab plane": 1.4, "along c": 0.16}, "hole_density_of_states_mass_mₑ": 1.7, "effective_density_of_valence_states_at_300_K_per_cm3": 5.7e+19, "valence_top_at": "near k = (0.06, 0.06, 0)", "distance_to_the_next_valence_band_eV": 0.19}, "structure": {"cell": {"a": 4.119, "c": 65.685}, "sites": [["In", "3a", 0, 0, 0], ["Sn", "3a", 0, 0, 0.1947], ["Sn", "3a", 0, 0, 0.3887], ["Sn", "3a", 0, 0, 0.6074], ["Sn", "3a", 0, 0, 0.8017], ["As", "3a", 0, 0, 0.155], ["As", "3a", 0, 0, 0.3492], ["As", "3a", 0, 0, 0.546], ["As", "3a", 0, 0, 0.7399], ["As", "3a", 0, 0, 0.9606]], "relaxed_in": "r²SCAN+rVV10", "starting_structure": "a calculated one from the Alexandria database"}, "ground_state": {"method": "r²SCAN+rVV10", "program": "dft", "energy_above_hull_meV_per_atom": 106, "magnetic_order": "none"}, "notes_on_the_results": {"notes": ["The remaining notes are on the crystal's structure and ground state.", "In r²SCAN+rVV10, a gap as narrow as this crystal's is often half the real one, or less."]}, "run_times": {"this_property": ["r²SCAN+rVV10 single point with band energies, 2 runs (10 atoms, 100 k-points): 14 s (bands at 1 k-point) and 26 s (bands at 28 k-points) on 4 vCPUs (AMD EPYC).", "r²SCAN+rVV10 single point with band energies, 5 runs (10 atoms, 100 k-points): from 16 s (bands at 134 k-points) to 48 s (bands at 320 k-points) on 16 vCPUs (AMD EPYC), summing to 2.9 min.", "BoltzTraP2, band interpolation and Boltzmann transport (10 atoms, 5 bands, 634 irreducible k-points): 28 s on 4 vCPUs (AMD EPYC).", "Together these used 51 vCPU-minutes."]}}